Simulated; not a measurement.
{"formula": "Cs2RbMnH6", "space_group": "I4/mmm", "property": "band gap", "method": {"name": "HSE06, without phonons or spin–orbit coupling", "program": "dft", "known_error": "In our tests on 44 magnetic insulators of 3d metals, HSE06 missed the measured gap, mostly an edge of absorption, by 0.7 eV on average, and was usually too wide."}, "notes": ["HSE06 can hold up moments and open a false gap in a compound that is really a metal, as many with one d electron or a mixed valence are.", "Coordinates of k are in the reciprocal axes of the conventional cell.", "The remaining notes are on the crystal's structure and ground state.", "r²SCAN can give a metal moments that are too large, or that the real one lacks, and can choose the wrong order."], "caution": "The crystal's structure or ground state is in some doubt; see the notes after the results.", "values": {"band_gap_eV": 0.8, "gap_type": "direct", "valence_top_at": "zone-boundary point k = (0.5, 0.5, 0.5)", "conduction_bottom_at": "zone-boundary point k = (0.5, 0.5, 0.5)", "least_direct_gap_eV": 0.8}, "structure": {"cell": {"a": 6.315, "c": 9.598}, "sites": [["Cs", "4d", 0, 0.5, 0.25], ["Rb", "2a", 0, 0, 0], ["Mn", "2b", 0, 0, 0.5], ["H", "4e", 0, 0, 0.2953], ["H", "8h", 0.3091, 0.3091, 0]], "relaxed_in": "r²SCAN", "starting_structure": "a calculated one from the Alexandria database"}, "ground_state": {"method": "r²SCAN", "program": "dft", "energy_above_hull_meV_per_atom": 28, "band_gap_eV": 0.0, "magnetic_order": "ferromagnetic", "kind_of_order_is_decided_in_this_method": null}, "notes_on_the_results": {"notes": ["Both edges belong to the majority spin.", "The structure was relaxed as a metal's, since r²SCAN leaves it no gap.", "The remaining notes are on the crystal's structure and ground state.", "The crystal's relaxation began in space group Fm-3m with 10 atoms in the primitive cell, and didn't keep that symmetry.", "The ground state's bands, in r²SCAN, touch or overlap only slightly, and that functional can close a real gap."]}, "run_times": {"this_property": ["HSE06 single point with band energies, 2 runs (10 atoms, 75 k-points, spin-polarised): 25 s (bands at 3 k-points) and 55 s (bands at 5 k-points) on 16 vCPUs (Intel Xeon).", "PBEsol+U single point (10 atoms, 16 k-points, spin-polarised): 4 s on 4 vCPUs (Intel Xeon).", "PBEsol+U single point (10 atoms, 16 k-points, spin-polarised): 12 s on 16 vCPUs (Intel Xeon).", "PBEsol+U search for the lowest filling of the orbitals (10 atoms, 16 k-points, spin-polarised, light settings): 4 s on 4 vCPUs (Intel Xeon).", "HSE06 single point (10 atoms, 75 k-points, spin-polarised): 2.4 min on 16 vCPUs (Intel Xeon).", "Together these used 63 vCPU-minutes."]}}